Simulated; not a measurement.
{"formula": "Gd2Cu(SO4)2(TeO3)2", "space_group": "P-1", "property": "relaxed structure and formation energy", "method": {"name": "r²SCAN", "program": "dft", "known_error": "On oxides and halides in our tests, it missed measured formation enthalpies by 0.07 eV per atom and volumes by 1% on average. Its competing phases and elements may have used one too. Put on one zero, their energies agreed within 0.13 meV per atom in nine of ten, but about one magnetic run in fifty ended in another state."}, "notes": ["A learned potential took the relaxation's first steps, and DFT finished it. No distortion of lower symmetry was looked for, except any that an order of spins or orbitals brings, so the crystal may be unstable against one.", "The values with spin–orbit coupling rest on a further run, with no atom moved and the spins started along c. All the others leave it out.", "The hull is built from a list of measured and predicted phases of these elements, in the same method. Most of those were relaxed by a learned potential and then loosely by DFT, which in a few left the potential's cell as it was.", "In our tests the cohesive energies of 22 transition metals missed by 0.4 eV per atom on average, and a compound carries its elements' errors in proportion.", "A label such as O1 counts that element's sites, in the structure's order.", "Our list of phases has no other structure of this formula, so none was compared.", "r²SCAN binds monovalent Cu in oxides too weakly against divalent Cu and the metal, by about 0.1 eV for each Cu atom in our test against measurement. So it makes Cu₂O unstable against CuO and Cu, though the real one is stable.", "Its gap is called direct or indirect in the zone of the magnetic cell, which is twice as large as the crystal's primitive cell and folds its bands.", "r²SCAN can choose the wrong magnetic order, or give one to a crystal that really has none."], "caution": "Some of these results are doubtful; see the notes after them.", "values": {"formation_energy_eV_per_atom": -1.961, "energy_above_hull_meV_per_atom": 0, "cohesive_energy_eV_per_atom": 4.92, "band_gap_eV": 1.72, "gap_is_direct": true, "least_direct_gap_eV": 1.72, "density_g_per_cm3": 5.34, "volume_Å3_per_atom": 13.63, "magnetic_order": "antiferromagnetic", "kind_of_order_is_decided_in_this_method": true, "net_moment_μB_per_formula_unit": 0.0, "formation_energy_with_spin_orbit_eV_per_atom": -1.955, "band_gap_with_spin_orbit_eV": 1.71, "dimensions_of_bonding": 3, "is_polar": false, "nearest_neighbours_Å": {"S–O": 1.46, "Te–O": 1.89, "Cu–O": 1.94, "Gd–O": 2.31}, "neighbours": {"Gd": "8 O at 2.31 to 2.54 Å", "Cu": "6 O (2 at 1.94, 2 at 2.03 and 2 at 2.33 Å) [CuO₆ octahedron, uneven bonds, angles 87 to 93°]", "Te": "3 O (2 at 1.89 and 1 at 1.92 Å) [TeO₃ trigonal pyramid]", "S": "4 O (1 at 1.46, 2 at 1.48 and 1 at 1.50 Å)", "O1": "1 S at 1.46 Å and 1 Cu at 2.33 Å (S–O–Cu 129°)", "O2 and O7": "1 S at 1.48 Å and 1 Gd at 2.35 to 2.46 Å", "O3": "1 S at 1.50 Å and 2 Gd at 2.45 and 2.54 Å", "O4 and O6": "1 Te at 1.89 to 1.92 Å, 1 Cu at 1.94 to 2.03 Å (Te–O–Cu 105 to 118°) and 1 Gd at 2.31 to 2.52 Å", "O5": "1 Te at 1.89 Å and 2 Gd at 2.35 and 2.37 Å"}, "shortest_distances_of_other_pairs_Å": {"Gd–Cu": 3.41, "Gd–Gd": 3.83}, "lowest_mixture_of_other_formulas": [{"formula": "Gd2Te4SO14", "space_group": "P-1", "share_of_atoms": 0.5, "formation_energy_eV_per_atom": -1.893}, {"formula": "Gd2(SO4)3", "space_group": "C2/c", "share_of_atoms": 0.405, "formation_energy_eV_per_atom": -2.289, "structure_is_by_analogy": true}, {"formula": "CuO", "space_group": "C2/c", "share_of_atoms": 0.095, "formation_energy_eV_per_atom": -0.771, "structure_is_from": "the Materials Project"}], "energy_above_that_mixture_meV_per_atom": -14}, "measured": ["Measured at 100 K: a = 5.189 Å, b = 7.878 Å, c = 8.152 Å, α = 62.34°, β = 74.03° and γ = 85.32° (Lin et al., Chemistry of Materials, 2014; COD 4001912). The relaxed volume is 1.0% larger. In the measured cell, the relaxed fractional coordinates put every atom within 0.04 Å of its measured place.", "Measured: volume 13.49 Å³/atom (100 K, diffraction)."], "structure": {"cell": {"a": 5.19, "b": 7.913, "c": 8.203, "alpha": 62.19, "beta": 74.17, "gamma": 85.37}, "sites": [["Gd", "2i", 0.0676, 0.25, 0.5203], ["Cu", "1a", 0, 0, 0], ["Te", "2i", 0.4923, 0.7298, 0.1504], ["S", "2i", 0.256, 0.7452, 0.753], ["O", "2i", 0.1387, 0.7444, 0.9365], ["O", "2i", 0.1493, 0.5835, 0.7422], ["O", "2i", 0.1791, 0.9191, 0.595], ["O", "2i", 0.2539, 0.9281, 0.1534], ["O", "2i", 0.2584, 0.5613, 0.3861], ["O", "2i", 0.2703, 0.1858, 0.7606], ["O", "2i", 0.4499, 0.2605, 0.2822]], "relaxed_in": "r²SCAN", "before_relaxation": {"source": "a measured one from the Crystallography Open Database", "space_group": "P-1", "cell": {"a": 5.189, "b": 7.878, "c": 8.152, "alpha": 62.34, "beta": 74.03, "gamma": 85.32}, "sites": [["Gd", "2i", 0.0694, 0.25, 0.5186], ["Cu", "1a", 0, 0, 0], ["Te", "2i", 0.4916, 0.7306, 0.1516], ["S", "2i", 0.2545, 0.7455, 0.7548], ["O", "2i", 0.1344, 0.7472, 0.9391], ["O", "2i", 0.146, 0.583, 0.7458], ["O", "2i", 0.1796, 0.9194, 0.5944], ["O", "2i", 0.2551, 0.9286, 0.1546], ["O", "2i", 0.2588, 0.5621, 0.3868], ["O", "2i", 0.27, 0.1874, 0.7598], ["O", "2i", 0.4536, 0.2614, 0.2796]]}}, "notes_on_the_results": {"notes": ["Through its 8 O, Gd shares edges with 2 Gd, 1 Cu, 1 Te and 1 S, and corners with 2 Te and 2 S. Through its 6 O, Cu shares edges with 2 Gd, and corners with 4 Te and 2 S. Through its 3 O, Te shares an edge with 1 Gd, and corners with 2 Gd and 2 Cu. Through its 4 O, S shares an edge with 1 Gd, and corners with 2 Gd and 1 Cu.", "The formation energy is relative to ferromagnetic hcp Gd, fcc Cu, trigonal Te, orthorhombic S₈ and O₂ molecules.", "The relaxed crystal is itself among the listed phases, one from the Materials Project, and the Materials Project or the COD lists a sample in its space group.", "Without a U, the gap in r²SCAN of a compound with moments on an open d shell can be several times too narrow."]}, "run_times": {"relaxation_and_ground_state": ["The learned potential PET-OMat, first guess at the structure, which DFT may not use (21 atoms): 13 s on 4 vCPUs (Intel Xeon).", "r²SCAN single point, 27 runs (spin-polarised): from 10 s (21 atoms, 45 k-points, light settings) to 67 s (42 atoms, 80 k-points) on 16 vCPUs, summing to 9.1 min.", "r²SCAN relaxation (21 atoms, 45 k-points, spin-polarised, 7 steps): 30 s on 16 vCPUs (AMD EPYC).", "r²SCAN single point with band energies, 3 runs (42 atoms, spin-polarised): from 24 s (18 k-points, bands at 13 k-points) to 3.9 min (80 k-points, bands at 91 k-points) on 16 vCPUs, summing to 5.8 min.", "r²SCAN+SOC single point with band energies (42 atoms, 18 k-points, bands at 13 k-points): 11 min on 16 vCPUs (AMD EPYC).", "Together these used 7.0 vCPU-hours."]}}